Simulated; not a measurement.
{"formula": "Ba2Sn8Bi", "space_group": "P-1", "property": "orbital make-up of the electronic states", "method": {"name": "r²SCAN, with Löwdin's projections of the states", "program": "our DFT code", "known_error": "In our tests on 61 crystals, our DFT code and VASP agreed within 0.05 eV on a centre and 1 point on a share nine times in ten, but another choice of orbitals often changes a share by 10 to 60% of itself, and typically moves a centre by 0.1 eV, or by 0.3 for an early metal's d and 0.7 for a metal's p."}, "notes": ["Our DFT code projects the states on free atoms' orbitals, made orthogonal by Löwdin's method, and our own script averages over energy, so counts and shares are approximate.", "A shell's centre is the mean energy of the middle 80% of its filled states, over all its element's atoms, and its marks are the means around their 10% and 90% points. Its count includes its share of the bonds, so a formally empty shell has one too.", "Energies are from the Fermi level, and states are counted down to −17 eV. A shell may have gaps between its marks, so its centre is a mean and needn't be a level. Weight in a distant band can pull a mark far out, and the centre too.", "Densities of states are of both spins, and are converged to about 5%, except beside narrow peaks and in dips. Those at the Fermi level are averaged over about 0.1 eV, so beside a steep edge they take in its tail.", "The rest of the states lies in shells that aren't named, such as most elements' outer s, or in no orbital, as between the atoms. Most metals' empty p shells aren't projected on, so their neighbours' counts and shares take in part of that weight.", "The empty d shell of Ba is projected on for the shares, and not for the counts.", "The d shell of Ba is wide enough to take in part of the neighbours' states, so its weight at the Fermi level can be too high.", "These states are calculated without spin–orbit coupling, which would split Ba 5p, Bi 6p and Sn 5p.", "The remaining notes are on the crystal's structure and ground state.", "r²SCAN puts grey tin, the reference for Sn, about 0.1 eV per atom too far below white tin, the metal (against the real difference in Mehl et al., arXiv:2010.07168). So a metal's formation energy can be about 0.1 eV too high for each Sn atom, as our fit to measured intermetallics also finds, with a wide scatter. That changes its energy above the hull only where elemental Sn is a competing phase."], "values": {"filled_shells": {"Ba 5p": {"electrons_per_atom": 6.0, "centre_eV": -13.98, "lower_mark_eV": -14.1, "upper_mark_eV": -13.5}, "Sn 5s": {"electrons_per_atom": 1.6, "centre_eV": -6.96, "lower_mark_eV": -9.4, "upper_mark_eV": -2.7}, "Sn 5p": {"electrons_per_atom": 2.7, "centre_eV": -2.68, "lower_mark_eV": -7.7, "upper_mark_eV": -0.6}, "Bi 6s": {"electrons_per_atom": 1.8, "centre_eV": -10.9, "lower_mark_eV": -11.6, "upper_mark_eV": -5.5}, "Bi 6p": {"electrons_per_atom": 3.3, "centre_eV": -2.67, "lower_mark_eV": -6.7, "upper_mark_eV": -0.7}}, "states_at_the_fermi_level_per_eV_per_atom": 0.41, "mean_states_per_eV_per_atom_in_ranges_from_the_fermi_level": {"−1.5 to 0 eV": 0.53, "−0.3 to 0 eV": 0.4, "0 to 0.3 eV": 0.4, "0 to 1.5 eV": 0.49}, "shares_at_the_fermi_level_percent": {"Sn 5p": 58, "Ba 5d": 15, "Sn 5s": 13, "Bi 6p": 10, "Bi 6s": 1, "the rest": 4}, "states_at_the_fermi_level_per_eV_per_atom_of_its_element": {"Ba 5d": 0.33, "Sn 5s": 0.073, "Sn 5p": 0.32, "Bi 6s": 0.032, "Bi 6p": 0.47}}, "structure": {"cell": {"a": 6.755, "b": 6.798, "c": 9.153, "alpha": 70.76, "beta": 76.69, "gamma": 61.29}, "sites": [["Ba", "2i", 0.2464, 0.5703, 0.3475], ["Sn", "2i", 0.0095, 0.7374, 0.758], ["Sn", "2i", 0.2875, 0.9716, 0.5047], ["Sn", "2i", 0.3294, 0.2127, 0.7633], ["Sn", "2i", 0.4405, 0.2989, 0.0297], ["Bi", "1a", 0, 0, 0]], "relaxed_in": "r²SCAN", "starting_structure": "a calculated one from the Alexandria database"}, "ground_state": {"method": "r²SCAN", "program": "our DFT code", "energy_above_hull_meV_per_atom": 105, "magnetic_order": "none"}, "notes_on_the_results": {"notes": ["Within 1.5 eV of the Fermi level the density of states, per eV and atom and averaged over about 0.1 eV, is highest (0.67) at −1.30 eV. Within 1.5 eV of the Fermi level it is lowest (0.37) at +0.30 eV."]}, "run_times": {"this_property": ["Our DFT code, r²SCAN single point with density of states, 2 runs (11 atoms, 144 k-points, 1,056-point k-mesh for the density of states): 2.9 to 3.7 min each on 16 vCPUs (Intel Xeon).", "Of these, the runs added for the analysis of the shells (methods run: r²SCAN) used 46 vCPU-minutes.", "Of these, the runs added for the analysis of the Fermi level (methods run: r²SCAN) used 59 vCPU-minutes.", "A calculation may also rest on runs that weren't added for it."]}}